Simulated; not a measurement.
{"formula": "Ba2Ni", "space_group": "C2/m", "property": "orbital make-up of the electronic states", "method": {"name": "r²SCAN+rVV10, with Löwdin's projections of the states", "program": "our DFT code", "known_error": "In our tests on 61 crystals, our DFT code and VASP agreed within 0.05 eV on a centre and 1 point on a share nine times in ten, but another choice of orbitals often changes a share by 10 to 60% of itself, and typically moves a centre by 0.1 eV, or by 0.3 for an early metal's d and 0.7 for a metal's p."}, "notes": ["Our DFT code projects the states on free atoms' orbitals, made orthogonal by Löwdin's method, and our own script averages over energy, so counts and shares are approximate.", "A shell's centre is the mean energy of the middle 80% of its filled states, over all its element's atoms, and its marks are the means around their 10% and 90% points. Its count includes its share of the bonds, so a formally empty shell has one too.", "Energies are from the Fermi level, and states are counted down to −12 eV, or −17 for Ba 5p. A shell may have gaps between its marks, so its centre is a mean and needn't be a level. Weight in a distant band can pull a mark far out, and the centre too.", "Densities of states are of both spins, and are converged to about 5%, except beside narrow peaks and in dips. Those at the Fermi level are averaged over about 0.1 eV, so beside a steep edge they take in its tail.", "The rest of the states lies in shells that aren't named, such as most elements' outer s, or in no orbital, as between the atoms. Most metals' empty p shells aren't projected on, so their neighbours' counts and shares take in part of that weight.", "The empty d shell of Ba is projected on for the shares, and not for the counts.", "The d shell of Ba is wide enough to take in part of the neighbours' states, so its weight at the Fermi level can be too high.", "These states are calculated without spin–orbit coupling, which would split Ba 5p.", "The remaining notes are on the crystal's structure and ground state.", "r²SCAN+rVV10 can give a metal moments that are too large, or that the real one lacks, and can choose the wrong order."], "caution": "The crystal's structure or ground state is in some doubt; see the notes after the results.", "structure": {"cell": {"a": 16.408, "b": 4.314, "c": 7.552, "beta": 103.13}, "sites": [["Ba", "4i", 0.094, 0, 0.2698], ["Ba", "4i", 0.3389, 0, 0.2312], ["Ni", "4i", 0.2563, 0, 0.5522]], "relaxed_in": "r²SCAN+rVV10", "starting_structure": "a calculated one from the Alexandria database"}, "values": {"filled_shells": {"Ba 5p": {"electrons_per_atom": 6.0, "centre_eV": -14.35, "lower_mark_eV": -14.6, "upper_mark_eV": -14.2}, "Ni 3d": {"electrons_per_atom": 9.1, "centre_eV": -1.73, "lower_mark_eV": -2.6, "upper_mark_eV": -0.8}}, "states_at_the_fermi_level_per_eV_per_atom": 0.8, "mean_states_per_eV_per_atom_in_ranges_from_the_fermi_level": {"−1.5 to 0 eV": 1.28, "−0.3 to 0 eV": 0.76, "0 to 0.3 eV": 1.12, "0 to 1.5 eV": 1.38}, "shares_at_the_fermi_level_percent": {"Ba 5d": 60, "Ni 3d": 22, "the rest": 18}, "states_at_the_fermi_level_per_eV_per_atom_of_its_element": {"Ba 5d": 0.72, "Ni 3d": 0.54}}, "ground_state": {"method": "r²SCAN+rVV10", "program": "our DFT code", "energy_above_hull_meV_per_atom": null, "magnetic_order": "antiferromagnetic"}, "notes_on_the_results": {"notes": ["Within 1.5 eV of the Fermi level the density of states, per eV and atom and averaged over about 0.1 eV, is highest (2.23) at the lower end of that range. Within 1.5 eV of the Fermi level it is lowest (0.68) at −0.10 eV.", "The remaining notes are on the crystal's structure and ground state.", "Learned potentials relaxed some other structures of this formula and put them higher, and DFT didn't calculate them, so one may still be lower."]}, "run_times": {"this_property": ["Our DFT code, r²SCAN+rVV10 single point with density of states, 2 runs (12 atoms, 196 k-points, 23×23×23 k-mesh for the density of states, spin-polarised): 44 to 50 min each on 16 vCPUs (Intel Xeon).", "Of these, the runs added for the analysis of the shells (methods run: r²SCAN+rVV10) used 13 vCPU-hours.", "Of these, the runs added for the analysis of the Fermi level (methods run: r²SCAN+rVV10) used 12 vCPU-hours.", "A calculation may also rest on runs that weren't added for it."]}}